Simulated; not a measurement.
{"formula": "SrLa3Se4", "space_group": "Cmmm", "property": "relaxed structure and formation energy", "method": {"name": "r²SCAN+rVV10", "program": "dft"}, "notes": ["A learned potential took the relaxation's first steps, and DFT finished it. No distortion of lower symmetry was looked for, except any that an order of spins or orbitals brings, so the crystal may be unstable against one.", "The hull is built from a list of measured and predicted phases of these elements, in the same method. Most of those were relaxed by a learned potential and then loosely by DFT, which in a few left the potential's cell as it was.", "The states at the Fermi level are averaged over about 0.1 eV.", "A label such as La1 counts that element's sites, in the structure's order.", "The formation energy is relative to fcc Sr (ferromagnetic in r²SCAN+rVV10, unlike the real metal; the moments lower that metal by about 8 meV per Sr atom), double hcp La and trigonal Se.", "Our list of phases has no other structure of this formula, so none was compared."], "structure": {"cell": {"a": 8.666, "b": 12.221, "c": 4.305}, "sites": [["Sr", "2a", 0, 0, 0], ["La", "2b", 0.5, 0, 0], ["La", "4f", 0.25, 0.25, 0.5], ["Se", "4h", 0.2508, 0, 0.5], ["Se", "4i", 0, 0.2499, 0]], "relaxed_in": "r²SCAN+rVV10", "before_relaxation": {"source": "a calculated one from the Alexandria database", "space_group": "Cmmm", "cell": {"a": 8.721, "b": 12.271, "c": 4.319}, "sites": [["Sr", "2a", 0, 0, 0], ["La", "2b", 0.5, 0, 0], ["La", "4f", 0.25, 0.25, 0.5], ["Se", "4h", 0.2519, 0, 0.5], ["Se", "4i", 0, 0.2503, 0]]}}, "values": {"formation_energy_eV_per_atom": -2.271, "energy_above_hull_meV_per_atom": 32, "cohesive_energy_eV_per_atom": 5.45, "band_gap_eV": 0.0, "states_at_fermi_level_per_eV_per_atom": 0.5, "unenhanced_sommerfeld_coefficient_mJ_per_K2_per_mol_of_atoms": 1.19, "density_g_per_cm3": 5.97, "volume_Å3_per_atom": 28.5, "magnetic_order": "none", "dimensions_of_bonding": 3, "is_polar": false, "nearest_neighbours_Å": {"La–Se": 3.05, "Sr–Se": 3.05}, "neighbours": {"Sr": "6 Se (2 at 3.05 and 4 at 3.06 Å) [SrSe₆ octahedron]", "La1": "6 Se (4 at 3.05 and 2 at 3.06 Å) [LaSe₆ octahedron]", "La2": "6 Se (4 at 3.05 and 2 at 3.06 Å) [LaSe₆ octahedron]", "Se1": "4 La (2 at 3.05 and 2 at 3.06 Å) and 2 Sr at 3.06 Å", "Se2": "5 La (4 at 3.05 and 1 at 3.06 Å) and 1 Sr at 3.05 Å"}, "lowest_mixture_of_other_formulas": [{"formula": "LaSe", "space_group": "Fm-3m", "share_of_atoms": 0.75, "formation_energy_eV_per_atom": -2.274, "structure_is_from": "the Materials Project"}, {"formula": "SrSe", "space_group": "Fm-3m", "share_of_atoms": 0.25, "formation_energy_eV_per_atom": -2.388, "structure_is_from": "the Materials Project"}], "energy_above_that_mixture_meV_per_atom": 32}, "notes_on_the_results": {"notes": ["Through its 6 Se, Sr shares edges with 2 Sr and 10 La, and corners with 6 La. Through its 6 Se, La1 shares edges with 2 Sr and 10 La, and corners with 6 Sr. Through its 6 Se, La2 shares edges with 4 Sr and 8 La, and corners with 6 La (La–Se–La 180°).", "No lower state came from starting with parallel or opposed spins."], "on_the_method": {"known_error": "On compounds with a large volume per atom in our tests, it missed measured formation enthalpies by 0.06 eV per atom and volumes by 1.7% on average. Its competing phases and elements may have used any of our builds. Put on one zero, their energies agreed within 0.13 meV per atom in nine of ten, but about one magnetic run in fifty ended in another state."}}, "run_times": {"relaxation_and_ground_state": ["The learned potential PET-MAD, first guess at the structure, which DFT may not use (8 atoms): 13 s on 4 vCPUs (AMD EPYC).", "r²SCAN+rVV10 single point, 7 runs (8 atoms): from 11 s (128 k-points, light settings) to 21 s (384 k-points) on 4 vCPUs (AMD EPYC), summing to 1.8 min.", "r²SCAN+rVV10 single point, 4 runs (spin-polarised, light settings): from 10 s (8 atoms, 128 k-points) to 16 s (16 atoms, 64 k-points) on 16 vCPUs (AMD EPYC), summing to 52 s.", "r²SCAN+rVV10 relaxation, 2 runs (8 atoms): 11 s (384 k-points, 3 steps) and 15 s (180 k-points, 4 steps) on 16 vCPUs (AMD EPYC).", "r²SCAN+rVV10 single point with band energies (8 atoms, 224 k-points, bands at 168 k-points): 13 s on 16 vCPUs (AMD EPYC).", "Together these used 32 vCPU-minutes."]}}